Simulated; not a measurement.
{"formula": "LiBaPO4", "space_group": "P6_3", "property": "relaxed structure and formation energy", "method": {"name": "r²SCAN", "program": "dft", "known_error": "On oxides and halides in our tests, it missed measured formation enthalpies by 0.07 eV per atom and volumes by 1% on average. Its competing phases and elements may have used any of our builds. Put on one zero, their energies agreed within 0.13 meV per atom in nine of ten, but about one magnetic run in fifty ended in another state."}, "notes": ["A learned potential took the relaxation's first steps, and DFT finished it. No distortion of lower symmetry was looked for, except any that an order of spins or orbitals brings, so the crystal may be unstable against one.", "The hull is built from a list of measured and predicted phases of these elements, in the same method. Most of those were relaxed by a learned potential and then loosely by DFT, which in a few left the potential's cell as it was.", "A label such as O1 counts that element's sites, in the structure's order.", "The formation energy is relative to bcc Li, bcc Ba, black P (measured enthalpies usually start from red P or else from white P, which lies higher) and O₂ molecules.", "The gap in r²SCAN is typically 20 to 30% too narrow, by our tests."], "values": {"formation_energy_eV_per_atom": -2.928, "energy_above_hull_meV_per_atom": 8, "cohesive_energy_eV_per_atom": 5.55, "band_gap_eV": 5.33, "gap_is_direct": false, "least_direct_gap_eV": 5.49, "density_g_per_cm3": 4.03, "volume_Å3_per_atom": 14.08, "magnetic_order": "none", "dimensions_of_bonding": 3, "is_polar": true, "nearest_neighbours_Å": {"P–O": 1.54, "Li–O": 1.89, "Ba–O": 2.77}, "neighbours": {"Li": "4 O (1 at 1.89 and 3 at 1.92 Å) [LiO₄ tetrahedron, angles 103 to 115°]", "Ba": "9 O (3 at 2.77, 3 at 2.88 and 3 at 2.96 Å)", "P": "4 O (3 at 1.54 and 1 at 1.55 Å)", "O1": "1 P at 1.55 Å, 1 Li at 1.89 Å and 3 Ba at 2.96 Å", "O2": "1 P at 1.54 Å, 1 Li at 1.92 Å and 2 Ba at 2.77 and 2.88 Å"}, "shortest_distances_of_other_pairs_Å": {"Li–Ba": 3.39}, "lowest_mixture_of_other_formulas": [{"formula": "Ba3(PO4)2", "space_group": "R-3m", "share_of_atoms": 0.619, "formation_energy_eV_per_atom": -3.151, "structure_is_from": "the Materials Project"}, {"formula": "Li3PO4", "space_group": "Pmn2_1", "share_of_atoms": 0.381, "formation_energy_eV_per_atom": -2.588, "structure_is_from": "the Materials Project"}], "energy_above_that_mixture_meV_per_atom": 8}, "structure": {"cell": {"a": 5.114, "c": 8.702}, "sites": [["Li", "2b", "1/3", "2/3", 0], ["Ba", "2a", 0, 0, 0.192], ["P", "2b", "1/3", "2/3", 0.3955], ["O", "2b", "1/3", "2/3", 0.2175], ["O", "6c", 0.0518, 0.3756, 0.4503]], "relaxed_in": "r²SCAN", "before_relaxation": {"source": "a calculated one, made by putting other elements into a structure from the Materials Project or the Crystallography Open Database and relaxing it with the learned potential PET-OMat", "space_group": "P6_3", "cell": {"a": 5.18, "c": 8.78}, "sites": [["Li", "2b", "1/3", "2/3", 0], ["Ba", "2a", 0, 0, 0.1913], ["P", "2b", "1/3", "2/3", 0.3959], ["O", "2b", "1/3", "2/3", 0.218], ["O", "6c", 0.0523, 0.377, 0.4507]]}}, "notes_on_the_results": {"notes": ["Through its 4 O, Li shares edges with 3 Ba, and corners with 3 Ba and 4 P. Through its 9 O, Ba shares faces with 2 Ba, edges with 3 Li and 3 P, and corners with 3 Li, 6 Ba and 3 P. Through its 4 O, P shares edges with 3 Ba, and corners with 4 Li and 3 Ba.", "Another structure of this formula, one from OQMD in space group Cc, lies 1 meV per atom below the crystal, which counts as a tie, and has nearly the same volume.", "No moments survive from a start with parallel spins.", "The band gap is indirect, from M to Γ. The least direct gap lies at a point near k = (0, 0, 0.07). Here k is in the reciprocal axes of the conventional cell."]}, "run_times": {"relaxation_and_ground_state": ["The learned potential PET-MAD, first guess at the structure, which DFT may not use (14 atoms): 13 s on 4 vCPUs (AMD EPYC).", "r²SCAN single point, 2 runs (14 atoms): 14 s (75 k-points, spin-polarised) and 29 s (320 k-points) on 4 vCPUs (Intel Xeon).", "r²SCAN relaxation (14 atoms, 75 k-points, 5 steps): 37 s on 4 vCPUs (Intel Xeon).", "r²SCAN single point with band energies, 3 runs (14 atoms, 75 k-points): from 18 s (bands at 6 k-points) to 30 s (bands at 60 k-points) on 4 vCPUs (Intel Xeon), summing to 71 s.", "Together these used 11 vCPU-minutes."]}}